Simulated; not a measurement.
{"film": "amorphous In–Ga–Zn oxide (In:Ga:Zn = 3:2:1)", "defect": "an added O₂ molecule", "series": "O₂ molecules in amorphous In–Ga–Zn oxide (In:Ga:Zn = 3:2:1), from site to site", "method": "Plane-wave PAW DFT in our DFT code, at the one k-point (¼, ¼, ¼) and at the film's own fixed lattice. r²SCAN found the structures, with the middle of a smooth cutoff at 330 eV in the searches and then at 540 eV. HSE06, DD-PBE0 and HISS are single points at those structures, at 510 eV. DD-PBE0 has 1/ε∞ = 0.267 of exact exchange, by the film's calculated ε∞, and HISS is a double range-separated hybrid. An even number of electrons was relaxed without spin, and then tested for a lower magnetic state in r²SCAN, but not in the hybrids. \"HSE06, relaxed\" is no single point, but has each structure converged again in HSE06. At each charge DFT relaxed starting structures about the site. Where a first round of those gave a form of the wanted sort, with an even number of electrons, a learned potential proposed more. The lowest form of that sort was taken, which needn't be the lowest in the cell. Where hops were searched, it then settled, step by step, into any lower minimum that it reaches with its charge kept, either over less than 0.2 eV or, if that minimum is no hop away, by a way no higher than its lowest hop. The film wasn't annealed about it. The two added O stay bonded: as a molecule at 0, a superoxide at −1 and a peroxide at −2. Unlike other even forms, the molecule was relaxed with spin, as a triplet, and has to keep at least 1.4 of its spin of 2 on its own atoms. Two separate added O may lie lower, and so may the charge −4, as two oxide ions. The first starts lay within about 3.5 Å of the chosen O, and were followed wherever they relaxed to. No dispersion correction was added, which would lower a molecule's energy in the film. Its turning and rattling are treated as harmonic vibrations, which is crude in a wide void. A formation energy has the Fermi level at the same method's conduction edge, counts O from ½O₂ at rest, and has Kumagai and Oba's correction for a charge's images. A level (q/q′) is the Fermi level at which those charges' lowest forms tie. Unless they say otherwise, levels are counted from the same method's conduction edge in the perfect cell, with its atoms at rest, so a positive one is in the band. The valence edge is that cell's highest filled level, and a level under it means that the holes would rather be in the band. Two charges' forms may lie at different places, and what is calculated from both then includes the energy of that move. The edges are from a 2×2×2 mesh through Γ. Electrons that spread over more than a quarter of the atoms are the band's, and give no value. Atoms' charges and spins, lengths and harmonic wavenumbers are r²SCAN's, the last with all but the defect's own atoms held. A free energy adds the ideal gases, those atoms' modes and an O₂'s spin states, less the chosen O's three modes for each O of the film that those atoms include or replace, and no other change in the film's vibrations or edges. To see whether the glass itself had relaxed, each of r²SCAN's forms was undone and relaxed, which can miss a gain. A form one hop away wasn't, and may include one. It's the end of a hop that was recorded, and others may end lower. In, Ga and Zn count as bonded to O, F or N within 2.65, 2.35 and 2.5 Å, and to Cl within 0.35 more. Two anions are bonded within 2.1 Å, or 2.3 with Cl. A metal's count of O leaves out an added O₂. Its bond to O is broken or made if it passes that length by 0.15 Å on both sides. Coordinates are in Å from the middle of the defect's anions, or from the O that has most of a lone hole, as are a form's distances to the chosen site and to other forms. The film's change leaves out any atom that is added or taken out, with its bonds.", "film's_making": "The film is modelled by 8 cubic, periodic and stoichiometric cells of 174 atoms, with no surface and no hydrogen of their own. A learned potential cooled each from a melt, at 10 K/ps from 1,900 to 700 K, at no pressure. r²SCAN relaxed the cells to zero pressure, though a cube keeps a shear stress of about 1 GPa, and aged them: it put a vacancy (neutral, and +2) or a proton at each O, or a hydride beside each metal atom, relaxed, undid that and relaxed again, and kept any form that was over 0.04 eV lower with no O–O or metal–metal bond. A wider search can still find lower ones. A sputtered or ALD film isn't made so, and its structure may differ.", "known_errors": "At 30 sites of ten such defects in three compositions, r²SCAN's search was repeated with up to twice the starts and other random shakes. Of their 55 forms, 51 kept their energy within 0.05 eV. The other four differed by 0.3 to 0.5 eV (20 to 35% of r²SCAN's mean gap), two each way, so a search can miss a lower form. In cells four times as large, relaxed again in r²SCAN at the lower cutoff and with no new search, 55 formation energies moved by 0.13 eV, and 39 levels by 0.12 (root mean squares; both about 9% of that gap). Those of charged added O, of two holes and of two trapped electrons moved by up to 0.5. At the same structures, 16 r²SCAN levels differed in VASP by 0.04 eV, and 47 formation energies by 0.08 (root mean squares; 3 and 6% of that gap). From each method's conduction edge, 27 two-electron levels of added O, and of N, F or Cl in an O's place, lay on average 0.60 eV higher in r²SCAN than in the RPA with G₀W₀'s edge, and 0.42 higher in HSE06 (20 and 14% of G₀W₀'s gap). DD-PBE0's and HISS's differed from the RPA's by 2 and 4% of it (root mean squares).", "lab_check": "No energy or level of this defect in an amorphous film was compared with a measurement, so those and their trends with composition are unchecked. We found no sound measured energy of a peroxide of In, Ga or Zn. In crystals, the enthalpies of making Li₂O₂, SrO₂ and BaO₂ from their metals' oxides and O₂ were compared with measured ones, at 298 K and with r²SCAN's harmonic modes. HSE06's were too high by 0.29 eV for each added O (a root mean square; 49% of their size), which misses our bar of 0.2 eV, DD-PBE0's by 49%, HISS's by 41% and r²SCAN's by 27%. HSE06's changes between metals were off by 17% of the measured changes, within our bar of 50%. HSE06's gap of amorphous InGaZnO₄ is 21% under measured ones, and DD-PBE0's and HISS's are 8 to 9% over.", "cell": {"atoms": "In36 Ga24 Zn12 O102", "side_Å": 13.07, "film's_density_g/cm³": 6.15}, "site": "cell 1, site 126, an O that was chosen beside its cell's widest void", "cell's_gap_eV": {"r²SCAN": 1.32, "HSE06": 2.41, "DD-PBE0": 3.26, "HISS": 3.31, "HSE06, relaxed": 2.5}, "calculated_static_permittivity_in_the_correction": 14.0, "charges": [{"charge": "0", "starting_structures": "28, of which 2 shared their charge with a band, or had another spin on the molecule", "it_is": "a triplet O₂ molecule", "bonds": ["O–O at 1.217 Å"], "its_anions": [{"atom": "O", "its_metals_(and_how_many_O_each_has)": "none", "Bader_charge_e": -0.02, "spin": 0.93}, {"atom": "O", "its_metals_(and_how_many_O_each_has)": "In at 2.58 Å (4 O)", "Bader_charge_e": -0.17, "spin": 0.79}], "from_the_chosen_site_Å": 2.54, "film's_change": {"furthest_move": "O by 0.38 Å"}, "atoms_within_3.5_Å_xyz": "O -0.22 0.31 0.48; O 0.22 -0.31 -0.48; O 2.52 0.55 0.74; Ga -1.39 -2.21 -0.83; O -0.56 2.70 -0.10; O -1.74 -0.80 -2.01; In 2.55 -1.34 -0.05; O 1.58 -1.87 1.63; O -1.70 -2.25 1.01; O -0.69 -0.13 3.00; Ga 0.42 2.62 -1.62; In 1.72 0.07 2.62; O 1.42 1.22 -2.53; Zn -0.41 0.14 -3.12; O -3.08 0.73 0.29; In -2.54 -0.65 1.96; O 0.17 -3.13 -1.22; Zn -2.33 2.48 0.61", "its_own_atoms'_wavenumbers_cm⁻¹": [1476, 260, 206, 174, 144, 134], "formation_energy_eV": {"r²SCAN": 0.78, "HSE06": 1.2, "DD-PBE0": 1.17, "HISS": 1.03, "HSE06, relaxed": 1.17}, "to_add_for_a_free_energy_eV": {"against": "0.2 bar of O₂", "100 °C": 0.66, "250 °C": 0.9}}, {"charge": "−1", "starting_structures": "14", "it_is": "a superoxide ion", "bonds": ["O–O at 1.326 Å"], "its_anions": [{"atom": "O", "its_metals_(and_how_many_O_each_has)": "Ga at 2.07 Å (4 O), In at 2.37 Å (4 O)", "Bader_charge_e": -0.51, "spin": 0.33}, {"atom": "O", "its_metals_(and_how_many_O_each_has)": "In at 2.53 Å (5 O)", "Bader_charge_e": -0.29, "spin": 0.56}], "from_the_chosen_site_Å": 2.81, "film's_change": {"furthest_move": "O by 0.66 Å", "move_over_0.5_Å": "1 O", "bonds_made": "1 In–O"}, "its_own_atoms'_wavenumbers_cm⁻¹": [1152, 435, 271, 265, 223, 204], "highest_filled_Kohn–Sham_level,_where_it's_over_the_valence_edge_and_lies_at_the_defect,_from_the_conduction_edge_eV": {"r²SCAN": -0.82, "HSE06": -1.98, "DD-PBE0": -2.86, "HISS": -3.03, "HSE06, relaxed": -1.76}, "formation_energy_eV": {"r²SCAN": 0.33, "HSE06": 0.55, "DD-PBE0": 0.15, "HISS": -0.03, "HSE06, relaxed": 0.46}, "of_which_the_images'_correction_in_r²SCAN_eV": 0.07, "to_add_for_a_free_energy_eV": {"against": "0.2 bar of O₂", "100 °C": 0.72}}, {"charge": "−2", "starting_structures": "40", "it_is": "a peroxide ion", "bonds": ["O–O at 1.471 Å"], "its_anions": [{"atom": "O", "its_metals_(and_how_many_O_each_has)": "Ga at 1.88 Å (4 O), In at 2.37 Å (4 O)", "Bader_charge_e": -0.73}, {"atom": "O", "its_metals_(and_how_many_O_each_has)": "Zn at 2.02 Å (4 O), In at 2.23 Å (4 O)", "Bader_charge_e": -0.7}], "from_the_chosen_site_Å": 2.93, "film's_change": {"furthest_move": "O by 0.77 Å", "move_over_0.5_Å": "2 O and 1 In", "bonds_broken": "1 In–O", "bonds_made": "1 In–O and 1 Ga–O"}, "atoms_within_3.5_Å_xyz": "O -0.50 -0.28 0.46; O 0.50 0.28 -0.46; Ga -1.31 -1.75 -0.41; Zn -0.17 0.46 -2.36; In 2.23 -0.88 0.32; O -1.83 -0.59 -1.99; O 0.24 -2.76 -0.79; O 1.58 -1.48 2.13; In -2.19 -0.07 2.11; O -0.48 3.02 0.36; O 2.73 0.89 1.30; O -1.97 -2.01 1.50; Ga 0.52 2.94 -1.15; O 1.66 1.75 -2.17; O -3.06 1.15 0.56; O 2.69 -1.10 -1.71; O -0.81 2.29 -2.43; O -0.58 0.29 3.43", "its_own_atoms'_wavenumbers_cm⁻¹": [894, 529, 454, 309, 269, 246], "highest_filled_Kohn–Sham_level,_where_it's_over_the_valence_edge_and_lies_at_the_defect,_from_the_conduction_edge_eV": {"r²SCAN": -0.47, "HSE06": -1.57, "DD-PBE0": -2.44, "HISS": -2.57, "HSE06, relaxed": -1.55}, "formation_energy_eV": {"r²SCAN": 0.24, "HSE06": 0.26, "DD-PBE0": -0.51, "HISS": -0.8, "HSE06, relaxed": 0.15}, "of_which_the_images'_correction_in_r²SCAN_eV": 0.35, "to_add_for_a_free_energy_eV": {"against": "0.2 bar of O₂", "100 °C": 0.77}}], "between_the_charges'_forms_in_r²SCAN_Å": {"0 and −1": 0.3, "0 and −2": 0.6, "−1 and −2": 0.5}, "levels_from_the_conduction_edge_eV": {"(0/−2)": {"r²SCAN": -0.27, "HSE06": -0.47, "DD-PBE0": -0.84, "HISS": -0.91, "HSE06, relaxed": -0.51}, "(0/−1)": {"r²SCAN": -0.45, "HSE06": -0.64, "DD-PBE0": -1.01, "HISS": -1.06, "HSE06, relaxed": -0.71}, "(−1/−2)": {"r²SCAN": -0.08, "HSE06": -0.29, "DD-PBE0": -0.66, "HISS": -0.77, "HSE06, relaxed": -0.32}}, "correlation_energy_U,_the_second_electron's_level_less_the_first's_eV": {"r²SCAN": 0.37, "HSE06": 0.35, "DD-PBE0": 0.35, "HISS": 0.3, "HSE06, relaxed": 0.39}, "stablest_of_these_charges_at_the_conduction_edge,_before_any_hop": {"r²SCAN": "−2", "HSE06": "−2", "DD-PBE0": "−2", "HISS": "−2", "HSE06, relaxed": "−2"}, "those_methods_agree_on_it": true, "note_on_the_runs": "A run of rough relaxations has up to four, with the time of all and the steps of the longest.", "run_times": ["rough r²SCAN relaxations of a search, in our DFT code, 7 runs (176 atoms): 772 to 2,139 s each on 8 vCPUs (AMD EPYC, Intel Xeon).", "rough r²SCAN relaxations of a search, in our DFT code, 27 runs (174 to 176 atoms): 74 to 2,625 s each on 4 vCPUs (AMD EPYC, Intel Xeon).", "relaxations with a learned potential, and not DFT, 2 runs (176 atoms): 8 to 9 s each on one shared H100.", "r²SCAN relaxation and single point, in our DFT code (176 atoms): 3,653 s on 16 vCPUs (Intel Xeon).", "single points in HSE06, DD-PBE0, HISS, with the search for lower states, in our DFT code, 3 runs (176 atoms): 50 to 268 s each on one H100.", "HSE06 relaxation and single point, in our DFT code, 3 runs (176 atoms): 27 to 73 s each on one H100.", "r²SCAN force constants by finite differences, in our DFT code, 4 runs (174 to 176 atoms): 276 to 1,143 s each on 8 vCPUs (AMD EPYC).", "r²SCAN relaxation and single point, in our DFT code, 2 runs (176 atoms): 250 to 455 s each on 8 vCPUs (AMD EPYC).", "the molecule O₂ in each method, in our DFT code (2 atoms): 291 s on 8 vCPUs (AMD EPYC).", "rough r²SCAN relaxations of a search, in our DFT code (174 atoms): 8 s on one H200.", "r²SCAN relaxation and single point, in our DFT code (174 atoms): 12 s on one H200.", "single points in HSE06, DD-PBE0, HISS, with the search for lower states, in our DFT code (174 atoms): 38 s on one H200.", "HSE06 relaxation and single point, in our DFT code (174 atoms): 20 s on one H200.", "single points in r²SCAN, HSE06, DD-PBE0, HISS, with the search for lower states, in our DFT code (174 atoms): 121 s on one H200.", "single points in HSE06, with the search for lower states, in our DFT code (174 atoms): 51 s on one H200."]}